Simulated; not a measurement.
{"formula": "NbFe2", "space_group": "P6_3/mmc", "property": "pair of antisites", "of": {"defect": "Fe and Nb on each other's sites", "charge": 0}, "method": {"name": "r²SCAN supercell, relaxed in a fixed cell", "program": "dft", "known_error": "It wasn't checked against measurement; in our tests larger cells changed it by up to 0.52 eV, and may change it by more where the two atoms aren't neighbours or leave their sites."}, "notes": ["Two nearby atoms of unlike elements, from among Fe and Nb, were exchanged in a ferromagnetic supercell of 48 atoms that repeats every 9.3 Å, and all atoms were relaxed in the fixed cell.", "An element's sites are numbered in the order in which the structure lists them.", "The remaining notes are on the crystal's structure and ground state.", "r²SCAN puts the magnetic metals Cr, Fe and Co too low in energy beside many of their compounds, so one that has been made can seem unstable, most of all where that element is among its competing phases.", "r²SCAN can give a metal moments that are too large, or that the real one lacks, and can choose the wrong order."], "values": {"energy_to_exchange_two_nearby_atoms_eV": 0.7}, "structure": {"cell": {"a": 4.889, "c": 7.955}, "sites": [["Nb", "4f", "1/3", "2/3", 0.0569], ["Fe", "2a", 0, 0, 0], ["Fe", "6h", 0.8311, 0.6622, 0.25]], "relaxed_in": "r²SCAN", "starting_structure": "a calculated one from the Materials Project"}, "ground_state": {"method": "r²SCAN", "program": "dft", "energy_above_hull_meV_per_atom": 3, "magnetic_order": "ferromagnetic"}, "notes_on_the_results": {"notes": ["The cheapest pair is Fe2–Nb (2.81 Å), whose exchange takes 0.70 eV.", "The mean distance to the atoms that were nearest to each site goes from 2.45 to 2.51 Å with Nb on Fe2's site (6 Fe) and from 2.89 to 2.88 Å with Fe on Nb's site (5 Nb and 11 Fe, which end at 2.79 to 2.99 Å).", "The exchanged atoms' moments: Fe +3.2 μB, against +2.5 on its own site. Each is counted in a sphere whose size follows the atom's shortest bond, so part of a change can come from that. It changes the crystal's net moment by +0.56 μB.", "A learned potential (PET-OMat) gave DFT its first guesses, and found no other low minimum by pushing the atoms around this pair, leaving aside any in which it goes back. Also relaxed: Fe2–Nb (2.89 Å), 0.05 eV higher; Fe1–Nb (2.86 Å), 0.24 eV higher. Part of that comparison is only on the relaxation's coarser k-points."]}, "run_times": {"this_property": ["The learned potential PET-OMat, relaxations of a supercell with an antisite pair (48 atoms, 3 defect positions): 26 s on 16 vCPUs (AMD EPYC).", "r²SCAN relaxation in a fixed cell, 2 runs (48 atoms, 3×3×3 k-mesh, spin-polarised): 99 s (6 steps) and 1.9 min (5 steps) on 16 vCPUs.", "r²SCAN relaxation in a fixed cell, 2 runs (48 atoms, 3×3×3 k-mesh, spin-polarised): 6 s (4 steps) and 7 s (5 steps) on one H100 GPU.", "r²SCAN single point, 11 runs (spin-polarised): from 15 s (12 atoms, 108 k-points) to 9.7 min (48 atoms, 3×3×3 k-mesh) on 4 vCPUs, summing to 56 min.", "r²SCAN single point, 2 runs (48 atoms, 6×6×6 k-mesh, spin-polarised): 12 to 17 s each on one H100 GPU.", "Together these used 4.8 vCPU-hours and 42 s of an H100.", "Its runs, timed or not, include those on the perfect crystal."]}}